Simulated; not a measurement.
{"formula": "SrY2O4", "space_group": "Cmcm", "property": "point defect", "of": {"defect": "Zr on Y's site"}, "method": {"name": "HSE06 supercell at one k-point, with the atoms held where r²SCAN left them after a search in PBEsol, and corrected for its size", "program": "VASP 6.6.1, with our DFT code for the band gap and the permittivities, and pydefect 0.10.1 for the correction"}, "notes": ["Charges from +1 to −1 were calculated, in a supercell of 70 atoms whose images lie 10.1 Å apart. There, at one mean-value k-point, away from Γ, VASP relaxed ten defect structures with PBEsol, and then, with r²SCAN, the best at each charge that the defect held. A relaxation stops, often at its first step in the second functional, once it is predicted to gain under 4 meV more in the first or 8 meV in the second, and that gain is counted. One that runs out of steps may have up to 50 meV left. The size correction (after Kumagai and Oba) uses a static permittivity of 16.2 to 19.2 by axis.", "Only the nearest neighbours are listed, so longer bonds may be left out.", "The remaining notes are on the crystal's structure and ground state.", "The gap in r²SCAN is typically 20 to 30% too narrow, by our tests."], "caution": "Some of these results are doubtful; see the notes after them.", "values": {"host_band_gap_eV": 4.7, "stable_charges": [1, 0], "further_charges_may_be_stable": true, "transition_levels": [{"charges": "+1/0", "above_valence_band_eV": null, "below_conduction_band_eV": null}]}, "structure": {"cell": {"a": 3.363, "b": 11.15, "c": 11.096}, "sites": [["Sr", "4c", 0, 0.1128, 0.25], ["Y", "8f", 0, 0.3669, 0.0727], ["O", "4a", 0, 0, 0], ["O", "4c", 0, 0.4545, 0.25], ["O", "8f", 0, 0.2645, 0.6087]], "relaxed_in": "r²SCAN", "starting_structure": "a calculated one from the Alexandria database"}, "ground_state": {"method": "r²SCAN", "program": "our DFT code", "energy_above_hull_meV_per_atom": 32, "magnetic_order": "none"}, "notes_on_the_results": {"notes": ["VASP then ran HSE06 on three of the defect's structures and on the perfect cell, with the atoms held. Those are the states that were stable in r²SCAN or might become so, with any other spin that lay lowest in PBEsol but that neither of the two could hold, and the hybrid hasn't tested any other charge. The valence-band top is the perfect cell's highest level, moved by r²SCAN's step from its k-point to the true top, and the gap of 4.7 eV is HSE06's by our DFT code.", "As the Fermi level rises through the gap, the defect's charge goes from +1 to 0. (+1/0) isn't settled: at a charge of 0, the study in r²SCAN, with self-interaction taken out, traps its electron, and the hybrid binds it less than that study does, and by under 0.6 eV if at all, on a structure from that study. It isn't known whether the defect can turn negative.", "Counting from the valence-band top, the study from r²SCAN's energies, in the same gap, has (+1/0) at 4.08 eV. That study's energy at a charge of 0 isn't plain r²SCAN's, whose self-interaction tends to spread a carrier. The trapped electron's energy is taken from its orbital, as calculated in the same structure without that carrier.", "At a charge of +1, it has 6 O at 2.05 to 2.26 Å, where Y had 6 O at 2.20 to 2.38 Å.", "With self-interaction taken out, the study in r²SCAN traps an electron 0.62 eV from the conduction-band bottom, at a charge of 0. Methods can differ by half an eV or more on such a carrier, even on one structure.", "Where Zr has a partly filled d or f shell, its levels are less sure, since its structures and spins come from semilocal functionals, and a hybrid too can misplace such a shell. At a charge of −1 the extra electrons spread widely from each of the search's usual starting structures that settled in PBEsol, whose conduction band lies too low. So four distorted starting structures were relaxed again at a k-point where that band lies 0.72 eV higher. None gave a settled structure with those electrons localised in the gap. A DX centre isn't ruled out.", "These further numbers aren't settled. A state at a charge of 0 isn't counted, since a carrier is bound less than in r²SCAN with its self-interaction taken out. If it is counted, then by HSE06's own states, at +1 and 0, (+1/0) lies 0.14 eV below the conduction-band bottom.", "No starting structure put a second electron into the first one's distortion, so a state with two may lie lower than any here, which would deepen its level or add one.", "HSE06 often makes so wide a gap too narrow, by a few tenths of an eV or, in the widest, by over 2 eV, so levels may lie further from one edge or both than is given, and one just inside the true gap may be missed.", "The remaining notes are on the crystal's structure and ground state.", "The crystal lies 32 meV per atom above another structure of this formula, a measured one (COD 2002282) in space group Pnma."], "on_the_method": {"known_error": "Twenty donors' levels were 0.13 eV from measured ones on average, but the eight deeper than 0.1 eV were 0.3 off and the worst 1.2."}}, "run_times": {"this_property": ["Our DFT code, r²SCAN single point (14 atoms, 48 k-points): 9 s on 4 vCPUs (AMD EPYC).", "Our DFT code, HSE06 single point with band energies (14 atoms, 24 k-points, bands at 1 k-point): 30 s on 16 vCPUs (AMD EPYC).", "Our DFT code, r²SCAN single point with band energies (14 atoms, 96 k-points, bands at 4 k-points): 13 s on 4 vCPUs (AMD EPYC).", "Our DFT code, r²SCAN DFPT Γ-point phonons, permittivity and Born charges with their ground state (14 atoms, 48 k-points, further k-points of its own for the field's response): 28 s on 16 vCPUs (AMD EPYC).", "pydefect, finite-size charge corrections, 17 runs: 2 to 3 s each on 4 vCPUs, summing to 42 s.", "Its runs, timed or not, include those on the perfect crystal, and the semilocal search for the defect's structures."]}}